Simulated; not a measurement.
{"formula": "Ba4NiPd", "space_group": "C2/c", "property": "relaxed structure and formation energy", "method": {"name": "r²SCAN+rVV10", "program": "dft", "known_error": "On layered crystals in our tests, it missed measured formation enthalpies by 0.08 eV per atom and volumes by 1.9% on average. Its competing phases and elements may have used any of our builds. Put on one zero, their energies agreed within 0.13 meV per atom in nine of ten, but about one magnetic run in fifty ended in another state."}, "notes": ["A learned potential took the relaxation's first steps, and DFT finished it. No distortion of lower symmetry was looked for, except any that an order of spins or orbitals brings, so the crystal may be unstable against one.", "The hull is built from a list of measured and predicted phases of these elements, in the same method. Most of those were relaxed by a learned potential and then loosely by DFT, which in a few left the potential's cell as it was.", "In our tests the cohesive energies of 22 transition metals missed by 0.4 eV per atom on average, and a compound carries its elements' errors in proportion.", "The states at the Fermi level are averaged over about 0.1 eV.", "A label such as Ba1 counts that element's sites, in the structure's order.", "Our list of phases has no other structure of this formula, so none was compared."], "caution": "Some of these results are doubtful; see the notes after them.", "structure": {"cell": {"a": 9.109, "b": 17.846, "c": 7.741, "beta": 125.95}, "sites": [["Ba", "8f", 0.2439, 0.1834, 0.2498], ["Ba", "8f", 0.2448, 0.0527, 0.7436], ["Ni", "4e", 0, 0.0734, 0.25], ["Pd", "4e", 0, 0.5715, 0.25]], "relaxed_in": "r²SCAN+rVV10", "before_relaxation": {"source": "a calculated one from the Alexandria database", "space_group": "C2/c", "cell": {"a": 9.252, "b": 18.105, "c": 7.885, "beta": 125.83}, "sites": [["Ba", "8f", 0.2423, 0.1831, 0.2472], ["Ba", "8f", 0.2455, 0.0535, 0.7445], ["Ni", "4e", 0, 0.0712, 0.25], ["Pd", "4e", 0, 0.5712, 0.25]]}}, "values": {"formation_energy_eV_per_atom": -0.128, "energy_above_hull_meV_per_atom": 90, "cohesive_energy_eV_per_atom": 3.17, "band_gap_eV": 0.0, "states_at_fermi_level_per_eV_per_atom": 0.51, "unenhanced_sommerfeld_coefficient_mJ_per_K2_per_mol_of_atoms": 1.21, "density_g_per_cm3": 4.66, "volume_Å3_per_atom": 42.45, "magnetic_order": "ferromagnetic", "kind_of_order_is_decided_in_this_method": false, "net_moment_μB_per_formula_unit": 0.37, "dimensions_of_bonding": 2, "is_polar": false, "nearest_neighbours_Å": {"Ba–Ni": 2.97, "Ba–Pd": 3.07}, "neighbours": {"Ba1": "1 Ni at 2.97 Å and 1 Pd at 3.07 Å (Ni–Ba–Pd 98°)", "Ba2": "2 Ni at 3.11 and 3.19 Å and 2 Pd at 3.19 Å", "Ni": "6 Ba (2 at 2.97, 2 at 3.11 and 2 at 3.19 Å) [octahedron, angles 84 to 97°]", "Pd": "6 Ba (2 at 3.07 and 4 at 3.19 Å) [octahedron, angles 85 to 99°]"}, "lowest_mixture_of_other_formulas": [{"formula": "Ba4Pd", "space_group": "C2/c", "share_of_atoms": 0.833, "formation_energy_eV_per_atom": -0.261, "structure_is_by_analogy": true}, {"formula": "Ni", "share_of_atoms": 0.167}], "energy_above_that_mixture_meV_per_atom": 90}, "notes_on_the_results": {"notes": ["The strongest bonds, judged by their lengths, form layers, and the shortest contact between those is Ba–Ba at 4.49 Å.", "The formation energy is relative to bcc Ba, ferromagnetic fcc Ni and fcc Pd (ferromagnetic in r²SCAN+rVV10, unlike the real metal; the moments lower that metal by about 10 meV per Pd atom).", "The magnetic order is undecided, since no order with opposed spins was tried. DFT often gives a metal weak moments that the real one lacks, so this one's may not be real.", "The Ba–Ba contact of 4.49 Å isn't counted as a bond, but is at most 5% longer than the bonds in Ba metal, so the crystal's bonding may well be three-dimensional after all."]}, "run_times": {"relaxation_and_ground_state": ["The learned potential PET-OMat, first guess at the structure, which DFT may not use (12 atoms): 12 s on 4 vCPUs (AMD EPYC).", "r²SCAN+rVV10 single point (12 atoms, 16 k-points, spin-polarised): 54 s on 4 vCPUs (Intel Xeon).", "r²SCAN+rVV10 single point, 3 runs (12 atoms, 60 k-points, light settings): from 5 s to 16 s (spin-polarised) on 16 vCPUs, summing to 36 s.", "r²SCAN+rVV10 relaxation, 3 runs (12 atoms): from 27 s (189 k-points, 3 steps) to 80 s (189 k-points, spin-polarised, 4 steps) on 16 vCPUs, summing to 2.2 min.", "r²SCAN+rVV10 single point with band energies (12 atoms, 189 k-points, bands at 148 k-points, spin-polarised): 73 s on 16 vCPUs (AMD EPYC).", "Together these used 69 vCPU-minutes."]}}